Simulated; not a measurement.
{"material": "amorphous SiO₂/largely crystalline HfO₂ with an oxide layer of 50% Ce and 50% Nb", "family": "dipole layers between amorphous silica and largely crystalline hafnia", "design": {"dopant": "Nb", "codopant": "Ce", "share": 50}, "added_cations_1e14_per_cm2": {"Ce": 3.63, "Nb": 3.63}, "method": "Learned potentials made this structure. NEP89 quenched the two films, and PET-MAD relaxed them, and then, with every mass set to 25 u, melted the middle of the stack at 5000 K, held it at 3200 K for 4.5 ps, cooled it to 1400 K in 9 ps and then to 100 K, and relaxed it. r²SCAN at 500 eV (PAW, Γ point, dipole correction) then relaxed it for up to 12 steps, towards 0.12 eV/Å. Atoms tagged 0 stayed where the potentials put them, and those tagged 2 moved as one body. The undoped stacks' and crystalline oxides' values were calculated beforehand in the DFT code, with the same PAW files. A threshold shift is the vacuum step of a blank, which is the same stack with a layer of HfO₂, less this stack's.", "check_against_measurements": "This method missed its check: for six elements, differences between mean shifts were 0.32 V off, where 0.25 was allowed and predicting no change gives 0.44. That supports a large change's direction, and not its size. The other quantities are unchecked. No measured shift was compared for Ce. No measured shift was compared for Nb.", "limits": "There is no silicon channel, gate metal or fixed charge, and the layer was put at the interface by hand. The potentials have no explicit long-range electrostatics. PET-MAD's energies favour large dipoles more than r²SCAN's do, so it probably exaggerates differences between layers. The slab's free faces can set its gap. The melt's height is fixed by an assumed volume for each oxide, which the added thickness mostly repeats.", "note": "This is one small glass. Its step scatters from glass to glass by 0.6 to 1.2 V, depending on the layer, so only the mean of many is a prediction. A state's shares are as the DFT code divides it among the atoms, and another division would give other shares.", "zero_of_the_shifts": "The blank only adds HfO₂ to HfO₂, which should shift nothing, yet its vacuum step lies 0.26 ± 0.05 V from that of the stack with no layer, for an unknown cause. So the zero of these shifts is unsure by about that much, and those from the blank were mostly more negative than the measured ones.", "threshold_shift_of_all_cells_V": {"mean": -0.477, "standard_error": 0.052, "cells": 123, "mean_from_the_stack_with_no_layer": -0.204}, "r2SCAN": {"vacuum_step_hafnia_less_silica_eV": -1.726, "slab_gap_eV": 1.624, "highest_filled_state_shares": {"O": 0.88, "Si": 0.01, "Hf": 0.01, "Nb": 0.0, "Ce": 0.1}, "lowest_empty_state_shares": {"O": 0.04, "Si": 0.0, "Hf": 0.0, "Nb": 0.0, "Ce": 0.95}, "threshold_shift_V": 0.312, "largest_force_left_eV_per_angstrom": 0.093, "dopants": {"Ce": {"effective_coordination_number": 4.78, "oxygen_bond_angstrom": 2.185, "share_of_its_oxygens_on_Si": 0.2, "share_of_its_oxygens_on_Hf": 0.45}, "Nb": {"effective_coordination_number": 4.87, "oxygen_bond_angstrom": 1.929, "share_of_its_oxygens_on_Si": 0.06, "share_of_its_oxygens_on_Hf": 0.65}}, "Si_O_Si_bridges": 45, "oxygens_on_one_Si": 6, "O_O_bonds": 0}, "structure_from_the_learned_potentials": {"cell_angstrom": [10.5, 10.5, 30.0], "elements": "O O O O O Si Si O Si Si Si O Si Si O O O Si O Si Si O O Si Si Si O O O O O Si O O O O O O O O Si O O O Si O O O O O O O O Si O O O Si Si O Si Si Si O Si O Si O O O O O Hf O O O Hf O Hf O O O O O O O Hf O O O Hf Hf O O O O Hf O O O O O O Hf Hf O Hf O Hf O O Hf O O Hf Hf O O Hf O Hf O Hf O Hf O Hf O O Hf O Hf O O Hf O O O O O O O Hf Hf O Nb O O Nb O O O O O Ce O O Nb O Ce O Ce Nb O O Ce O O O O", "tags": "10101100000011110010110100110001001100111010000101011100101101001011011021122222121211221221222121211111111222211122211221121112221212122121121111111111111111111111111111", "positions_angstrom": [[9.584, 7.439, 10.361], [6.463, 9.793, 5.378], [8.13, 6.289, 12.155], [7.145, 3.904, 5.759], [5.091, 3.16, 14.187], [9.431, 0.764, 9.194], [5.062, 9.721, 6.216], [4.737, 3.018, 6.302], [2.286, 0.317, 6.296], [1.471, 7.931, 7.565], [6.609, 5.971, 8.651], [3.157, 4.156, 8.032], [2.582, 7.141, 11.111], [9.471, 6.052, 11.2], [1.287, 8.178, 9.109], [5.632, 6.788, 12.593], [5.326, 6.929, 8.277], [5.747, 4.28, 6.494], [3.776, 8.164, 10.618], [3.699, 2.698, 7.492], [0.264, 8.548, 10.289], [4.784, 2.602, 11.455], [3.79, 0.089, 5.66], [4.296, 7.017, 13.461], [8.681, 3.822, 6.327], [6.807, 9.943, 8.645], [10.146, 10.034, 10.037], [6.861, 1.74, 12.825], [4.597, 8.189, 6.106], [6.177, 4.528, 8.045], [0.676, 4.201, 8.671], [3.917, 1.968, 10.24], [8.748, 3.639, 7.947], [8.982, 10.395, 5.439], [7.704, 2.238, 16.154], [6.533, 5.922, 10.233], [1.889, 9.407, 7.007], [8.011, 6.479, 7.931], [9.795, 2.199, 9.867], [7.801, 0.606, 9.224], [2.187, 4.328, 9.345], [4.516, 2.015, 8.711], [6.528, 0.585, 18.807], [9.978, 0.842, 7.655], [9.97, 1.032, 6.039], [5.452, 10.163, 7.755], [8.366, 7.775, 5.616], [2.572, 2.962, 10.215], [2.732, 6.909, 7.312], [1.292, 8.125, 11.487], [0.962, 0.732, 5.432], [5.385, 9.742, 12.194], [3.803, 0.339, 10.45], [4.718, 9.498, 10.762], [9.45, 2.54, 5.68], [2.49, 1.681, 7.169], [4.225, 8.518, 14.041], [7.912, 9.303, 5.957], [5.121, 9.879, 13.78], [6.095, 9.236, 9.904], [9.066, 6.73, 6.671], [6.618, 5.815, 11.816], [4.341, 6.862, 6.967], [4.889, 5.607, 6.062], [5.774, 2.901, 12.71], [9.337, 5.275, 5.989], [9.732, 3.691, 9.213], [4.15, 0.617, 14.092], [0.046, 7.358, 7.001], [2.374, 5.77, 10.154], [9.132, 4.804, 10.211], [7.828, 9.237, 7.591], [9.536, 9.291, 23.082], [1.453, 5.75, 20.758], [6.507, 10.053, 14.596], [0.149, 0.541, 22.802], [6.868, 7.54, 24.173], [5.717, 2.291, 24.612], [4.277, 2.289, 23.093], [2.908, 9.282, 24.555], [9.292, 0.588, 18.998], [0.464, 5.791, 24.618], [5.115, 2.412, 17.009], [5.717, 5.794, 24.612], [1.397, 4.23, 18.8], [9.418, 4.064, 19.201], [6.869, 4.041, 24.178], [2.907, 5.785, 24.566], [3.969, 9.22, 20.825], [0.15, 4.039, 22.806], [9.534, 2.291, 23.085], [2.658, 7.522, 20.482], [2.871, 0.539, 22.607], [5.397, 4.039, 22.796], [2.908, 2.281, 24.571], [3.035, 6.574, 12.566], [9.535, 5.791, 23.081], [1.491, 9.316, 20.69], [0.465, 2.288, 24.622], [6.717, 3.965, 18.68], [6.71, 2.305, 20.648], [0.01, 5.568, 12.297], [9.278, 5.85, 20.936], [6.65, 3.804, 16.617], [5.331, 5.697, 19.312], [2.686, 3.502, 15.922], [0.029, 9.3, 19.299], [5.398, 7.537, 22.787], [4.28, 5.787, 23.092], [2.874, 7.527, 22.606], [8.156, 2.294, 24.55], [7.828, 7.554, 20.481], [1.491, 2.332, 20.647], [4.008, 5.792, 20.97], [1.617, 7.536, 24.191], [1.615, 4.036, 24.198], [8.125, 4.041, 22.593], [9.25, 9.31, 20.931], [3.974, 2.03, 15.435], [8.124, 0.545, 22.593], [6.865, 0.541, 24.176], [0.464, 4.929, 15.223], [2.65, 0.538, 20.454], [8.156, 9.291, 24.543], [2.69, 4.035, 20.507], [9.241, 2.254, 20.96], [7.843, 0.53, 20.441], [2.872, 4.028, 22.614], [0.466, 9.288, 24.619], [4.282, 9.287, 23.084], [2.427, 0.75, 16.092], [1.617, 0.537, 24.194], [4.004, 2.239, 20.936], [0.153, 7.541, 22.797], [7.898, 3.971, 20.503], [5.717, 9.291, 24.605], [8.157, 5.795, 24.545], [1.186, 7.483, 19.013], [8.127, 7.539, 22.59], [0.311, 2.511, 17.146], [6.776, 5.685, 20.733], [5.395, 0.541, 22.791], [0.002, 2.296, 19.296], [5.245, 2.209, 19.168], [10.295, 5.687, 17.483], [0.72, 0.623, 16.604], [6.494, 7.404, 18.912], [0.261, 9.322, 17.185], [0.014, 5.885, 19.39], [3.942, 0.629, 18.918], [4.596, 8.507, 16.755], [5.3, 5.523, 17.196], [6.758, 9.29, 20.623], [9.193, 2.863, 13.771], [5.296, 9.259, 18.832], [2.251, 6.203, 16.706], [10.229, 0.443, 15.106], [4.063, 6.771, 16.579], [9.266, 7.544, 19.047], [8.1, 1.107, 14.439], [9.447, 7.164, 14.701], [9.099, 4.866, 13.944], [1.263, 4.289, 16.738], [6.542, 4.308, 12.361], [4.294, 6.134, 14.814], [0.223, 7.327, 16.056], [4.121, 3.997, 19.112], [1.244, 0.575, 18.818], [7.569, 5.008, 15.407], [3.885, 7.173, 18.851]]}, "structure_after_r2SCAN": {"cell_angstrom": [10.5, 10.5, 30.0], "elements": "O O O O O Si Si O Si Si Si O Si Si O O O Si O Si Si O O Si Si Si O O O O O Si O O O O O O O O Si O O O Si O O O O O O O O Si O O O Si Si O Si Si Si O Si O Si O O O O O Hf O O O Hf O Hf O O O O O O O Hf O O O Hf Hf O O O O Hf O O O O O O Hf Hf O Hf O Hf O O Hf O O Hf Hf O O Hf O Hf O Hf O Hf O Hf O O Hf O Hf O O Hf O O O O O O O Hf Hf O Nb O O Nb O O O O O Ce O O Nb O Ce O Ce Nb O O Ce O O O O", "tags": "10101100000011110010110100110001001100111010000101011100101101001011011021122222121211221221222121211111111222211122211221121112221212122121121111111111111111111111111111", "positions_angstrom": [[9.596, 7.377, 10.478], [6.463, 9.793, 5.378], [8.132, 6.111, 12.223], [7.145, 3.904, 5.759], [5.094, 2.918, 14.263], [9.432, 0.739, 9.192], [5.062, 9.721, 6.216], [4.737, 3.018, 6.302], [2.286, 0.317, 6.296], [1.471, 7.931, 7.565], [6.609, 5.971, 8.651], [3.157, 4.156, 8.032], [2.591, 7.093, 11.132], [9.491, 5.966, 11.288], [1.246, 8.149, 9.109], [5.597, 6.463, 12.626], [5.326, 6.929, 8.277], [5.747, 4.28, 6.494], [3.774, 8.086, 10.579], [3.699, 2.698, 7.492], [0.254, 8.499, 10.315], [4.773, 2.472, 11.511], [3.79, 0.089, 5.66], [4.307, 6.768, 13.528], [8.681, 3.822, 6.327], [6.807, 9.943, 8.645], [10.112, 9.985, 10.047], [6.853, 1.523, 12.902], [4.597, 8.189, 6.106], [6.177, 4.528, 8.045], [0.676, 4.201, 8.671], [3.926, 1.914, 10.244], [8.748, 3.639, 7.947], [8.982, 10.395, 5.439], [7.787, 1.789, 16.162], [6.565, 5.824, 10.242], [1.889, 9.407, 7.007], [8.011, 6.479, 7.931], [9.807, 2.174, 9.866], [7.798, 0.606, 9.227], [2.19, 4.3, 9.347], [4.516, 2.015, 8.711], [6.597, 0.043, 18.936], [9.978, 0.842, 7.655], [9.97, 1.032, 6.039], [5.452, 10.163, 7.755], [8.366, 7.775, 5.616], [2.593, 2.932, 10.215], [2.732, 6.909, 7.312], [1.316, 8.103, 11.494], [0.962, 0.732, 5.432], [5.351, 9.559, 12.191], [3.823, 0.276, 10.428], [4.714, 9.418, 10.741], [9.45, 2.54, 5.68], [2.49, 1.681, 7.169], [4.414, 8.241, 14.139], [7.912, 9.303, 5.957], [5.284, 9.581, 13.797], [6.106, 9.206, 9.891], [9.066, 6.73, 6.671], [6.651, 5.593, 11.821], [4.341, 6.862, 6.967], [4.889, 5.607, 6.062], [5.785, 2.701, 12.776], [9.337, 5.275, 5.989], [9.739, 3.668, 9.21], [4.346, 0.294, 14.255], [0.046, 7.358, 7.001], [2.364, 5.733, 10.172], [9.164, 4.752, 10.252], [7.828, 9.237, 7.591], [9.567, 8.734, 23.236], [1.5, 5.206, 20.947], [6.75, 9.658, 14.47], [0.18, -0.016, 22.956], [6.898, 6.984, 24.327], [5.747, 1.734, 24.766], [4.307, 1.732, 23.247], [2.939, 8.726, 24.709], [9.359, 0.045, 19.154], [0.495, 5.235, 24.772], [5.193, 1.955, 17.104], [5.747, 5.238, 24.766], [1.464, 3.738, 18.958], [9.491, 3.53, 19.387], [6.899, 3.485, 24.332], [2.938, 5.229, 24.72], [4.029, 8.666, 20.963], [0.18, 3.482, 22.96], [9.564, 1.734, 23.239], [2.723, 6.98, 20.63], [2.902, -0.017, 22.761], [5.427, 3.482, 22.95], [2.938, 1.725, 24.725], [3.02, 6.529, 12.592], [9.566, 5.234, 23.235], [1.552, 8.788, 20.847], [0.495, 1.732, 24.776], [6.798, 3.449, 18.795], [6.75, 1.769, 20.777], [0.031, 5.449, 12.368], [9.321, 5.316, 21.097], [6.765, 3.328, 16.703], [5.387, 5.154, 19.42], [2.702, 3.125, 16.052], [0.099, 8.766, 19.462], [5.428, 6.98, 22.941], [4.31, 5.23, 23.246], [2.905, 6.97, 22.76], [8.186, 1.738, 24.704], [7.876, 7.009, 20.62], [1.544, 1.806, 20.814], [4.063, 5.244, 21.109], [1.647, 6.98, 24.346], [1.645, 3.479, 24.352], [8.155, 3.484, 22.747], [9.294, 8.761, 21.082], [4.037, 1.711, 15.529], [8.155, -0.012, 22.747], [6.896, -0.015, 24.33], [0.39, 4.445, 15.375], [2.715, 0.012, 20.601], [8.186, 8.735, 24.697], [2.758, 3.495, 20.65], [9.279, 1.7, 21.112], [7.893, -0.012, 20.581], [2.902, 3.472, 22.768], [0.496, 8.732, 24.773], [4.312, 8.731, 23.238], [2.523, 0.367, 16.219], [1.647, -0.02, 24.348], [4.059, 1.692, 21.076], [0.183, 6.985, 22.952], [7.936, 3.43, 20.647], [5.747, 8.734, 24.76], [8.187, 5.238, 24.699], [1.243, 6.944, 19.192], [8.157, 6.982, 22.744], [0.37, 2.014, 17.32], [6.815, 5.136, 20.872], [5.425, -0.016, 22.945], [0.062, 1.756, 19.471], [5.315, 1.669, 19.271], [10.313, 5.155, 17.662], [0.827, 0.147, 16.754], [6.559, 6.857, 19.046], [0.375, 8.822, 17.347], [0.079, 5.338, 19.588], [4.014, 0.087, 19.061], [4.603, 7.98, 16.904], [5.323, 5.003, 17.278], [6.803, 8.749, 20.753], [9.336, 2.496, 13.722], [5.342, 8.715, 18.975], [2.241, 5.731, 16.849], [10.328, 0.011, 15.27], [4.068, 6.258, 16.691], [9.331, 7.006, 19.194], [8.267, 0.762, 14.342], [9.454, 6.765, 14.884], [9.121, 4.528, 13.941], [1.229, 3.809, 16.871], [6.618, 4.076, 12.377], [4.197, 5.837, 14.853], [0.173, 6.837, 16.29], [4.193, 3.447, 19.256], [1.318, 0.06, 18.983], [7.644, 4.554, 15.487], [3.935, 6.623, 18.989]]}, "run_times": ["melt and quench of 2 cells with the learned potential PET-MAD, 64 runs (170 atoms): 2,594 to 6,460 s each on 4 vCPUs (AMD EPYC, Intel Xeon).", "r²SCAN relaxation, 128 runs (170 atoms): 470 to 13,228 s each on 16 vCPUs (AMD EPYC, Intel Xeon).", "HSE06 single point, 4 runs (170 atoms): 803 to 1,091 s each on 16 vCPUs (AMD EPYC)."]}